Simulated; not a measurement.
{"formula": "Hg3CdS4", "space_group": "Pmn2_1", "property": "point defect", "of": {"defect": "Li on Cd's site"}, "method": {"name": "HSE06 supercell at one k-point, with the atoms held where r²SCAN+rVV10 left them after a search in PBEsol, and corrected for its size", "program": "VASP 6.6.1, with our DFT code for the band gap and the permittivities, and pydefect 0.10.1 for the correction"}, "notes": ["This Li has no valence electron left to give once the defect's charge is −1, so at +1 the further holes are on the host's atoms. Only the nearest neighbours are listed, so longer bonds may be left out."], "caution": "Some of these results are doubtful; see the notes after them.", "structure": {"cell": {"a": 8.323, "b": 7.209, "c": 6.791}, "sites": [["Hg", "2a", 0, 0.1672, 0], ["Hg", "4b", 0.2497, 0.3333, 0.4999], ["Cd", "2a", 0, 0.8327, 0.4997], ["S", "2a", 0, 0.1641, 0.6231], ["S", "2a", 0, 0.8332, 0.1262], ["S", "4b", 0.2486, 0.6673, 0.6229]], "relaxed_in": "r²SCAN+rVV10", "starting_structure": "a calculated one from the Alexandria database"}, "values": {"host_band_gap_eV": 0.89, "stable_charges": [1, -1], "transition_levels": [{"charges": "+1/-1", "above_valence_band_eV": 0.35, "below_conduction_band_eV": 0.54}]}, "ground_state": {"method": "r²SCAN+rVV10", "program": "our DFT code", "energy_above_hull_meV_per_atom": 36, "magnetic_order": "none"}, "notes_on_the_results": {"notes": ["Charges from +1 to −1 were calculated, in a supercell of 48 atoms whose images lie 9.9 Å apart. There, at one mean-value k-point, away from Γ, VASP relaxed ten defect structures with PBEsol, and then, with r²SCAN+rVV10, the best at each charge that the defect held. A relaxation stops, often at its first step in the second functional, once it is predicted to gain under 4 meV more in the first or 8 meV in the second, and that gain is counted. One that runs out of steps may have up to 50 meV left. The size correction (after Kumagai and Oba) uses a static permittivity of 15.6 to 16.8 by axis, from our DFT code's perturbation theory with r²SCAN. That functional gives this crystal a direct gap of only 0.31 eV, so the permittivity is a rough one, from a coarse k-mesh that avoids the points of high symmetry.", "VASP then ran HSE06 on two of the defect's structures and on the perfect cell, with the atoms held. Those are the states that were stable in r²SCAN or might become so, and the hybrid hasn't tested any other charge. The valence-band top is the perfect cell's highest level, moved by r²SCAN's step from its k-point to the true top, and the gap of 0.9 eV is HSE06's by our DFT code. These values leave out spin–orbit coupling, which narrows the ground state's gap by 0.04 eV.", "As the Fermi level rises through the gap, the defect's charge goes from +1 to −1. (+1/−1) lies 0.35 eV above the valence-band top and 0.54 eV below the conduction-band bottom. It takes more than one electron at once (negative U), and there the charge 0 lies 0.32 eV higher by a hydrogen-like estimate.", "Counting from the valence-band top, the study from r²SCAN+rVV10's energies, in the same gap, has (+1/−1) at 0.21 eV.", "At a charge of −1, it has 4 S at 2.43 Å, where Cd had 4 S at 2.53 Å. At a charge of +1, it has 4 S at 2.31 to 2.41 Å, where Cd had 4 S at 2.53 Å, and lies 0.4 Å off the site, and 2 S atoms have moved 1.0 to 1.1 Å off their sites, and two S have formed a bond of 2.10 Å.", "Another form of this crystal is 1 meV per atom lower, so this one may be unstable to a distortion that this supercell can't hold.", "The remaining notes are on the crystal's structure and ground state.", "In r²SCAN+rVV10, a gap as narrow as this crystal's is often half the real one, or less."], "on_the_method": {"known_error": "Only two deep acceptors' levels were checked, which were 0.06 and 0.13 eV deeper than measured."}}, "run_times": {"this_property": ["Our DFT code, r²SCAN single point, 2 runs (16 atoms): 17 s (24 k-points) and 50 s (96 k-points) on 4 vCPUs (AMD EPYC).", "Our DFT code, r²SCAN single point with band energies (16 atoms, 72 k-points, bands at 93 k-points): 28 s on 16 vCPUs (AMD EPYC).", "Our DFT code, r²SCAN single point with band energies (16 atoms, 72 k-points, bands at 4 k-points): 35 s on 4 vCPUs (AMD EPYC).", "Our DFT code, HSE06 single point (16 atoms, 54 k-points): 2.0 min on 32 vCPUs (AMD EPYC).", "Our DFT code, r²SCAN single point with band energies (16 atoms, 54 k-points, bands at 4 k-points): 30 s on 4 vCPUs (AMD EPYC).", "Our DFT code, r²SCAN DFPT permittivity and Born charges with their ground state (16 atoms, 24 k-points): 4.3 min on 16 vCPUs (AMD EPYC).", "Our DFT code, r²SCAN DFPT Γ-point phonons with their ground state (16 atoms, 24 k-points): 37 min on 16 vCPUs (AMD EPYC).", "pydefect, finite-size charge corrections, 11 runs: 2 s each on 4 vCPUs, summing to 22 s.", "Its runs, timed or not, include those on the perfect crystal, and the semilocal search for the defect's structures."]}}